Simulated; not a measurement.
{"subject": "A step of wet etching: the Ta–O bond of TaO(OH)₂–OTaO(OH)₂, attacked in water by HF₂⁻, with 6 further water molecules", "context": "The cluster is a free molecule that stands for one site of Ta₂O₅, with no lattice to hold it. A metal starts with at most four neighbours here, fewer than it has in many solids, and so may react far more easily than its film. Its levels include its uptake of water, which is taken to be fast, so they aren't like for like with a nonmetal's. It can take up only the case's own few waters, which it shares with any second metal, so it may still have too few. The etchant is met in buffered and dilute HF. Clusters and etchants are crossed systematically, so this needn't be a workable etch, and one step's rate isn't a film's etch rate.", "cluster_smiles": "[O]=[Ta]([OH])([OH])[O:2][Ta:1](=[O])([OH])[OH]", "etchant_smiles": "[F-:3].F", "numbered_atoms": "1 is the centre, 2 leaves it, and 3 or an atom like it attacks. Protons on N, O, S and halogens are free to move, so the names are of the starting forms.", "total_charge": -1, "method": {"search": "A learned potential (OrbMol-v2), with a correction for the solvent that we fitted to DFT, searched at random for the complexes, intermediates and saddles, with protons passing directly or by way of the other molecules. It kept only paths on which the named etchant breaks the named bond, though a water may bind the centre too, and which leave the cluster's other bonds whole. So an attack by another of the molecules, on another bond or on a capping group may be faster. It also left out structures with a further bridge to a metal, which can be much lower. Most of that search ran on a quicker network that we taught to copy the potential, which then refined the lowest. A second search tried more of the waters on each metal, and other ways of sharing them and their protons, at the minima and saddles of the likelier paths, and a third did so again at those that then seemed to decide the barrier. DFT converged those that seemed clearly lower, and ωB97M-V chose among them. B3LYP-D4 binds each of a metal's ligands about 10 kJ/mol more weakly than ωB97M-V. That, and its liking for H₃O⁺, were then allowed for in choosing those forms, the paths and the side wells. All structures are closed shells, so no path by way of radicals, or of the solid's own electrons and holes, was searched.", "structures_and_vibrations": "B3LYP-D4 in PySCF, in a C-PCM continuum of water with SMD's radii (but at least 2 Å for metals), then converged the lowest candidates, followed each saddle downhill to both its ends by relaxations in short steps, and gave the vibrations, by differences of its forces. Its basis is def2-SVP on H to F, and def2-TZVP on heavier atoms without the main groups' f functions, with diffuse functions on N, chalcogens and halogens. Every structure, vibration and energy here is from DFT or beyond. ", "energies": "Final energies are single points by PySCF, in the def2-TZVPD basis with density fitting, in SMD's continuum of water at 25 °C, with SMD18's radii for Br and I and at least 2 Å for each metal. Elements past Kr have def2's scalar-relativistic core potentials, and there is no other relativity, no spin–orbit coupling and no counterpoise correction. The second continuum is C-PCM, with 1.2 times the van der Waals radii (1.32 Å for H, and at least 2.4 Å for metals) and no surface tensions. The values in a vacuum are on the same structures. There most ions with two or more negative charges don't bind their last electrons, which only the basis holds in. CCSD(T) is a composite estimate of its basis limit in a vacuum, with ωB97M-V's solvation energy added: Hartree–Fock in quadruple zeta, MP2's correlation extrapolated from triple and quadruple zeta (both by PySCF), and Psi4's DLPNO-CCSD(T) less its local MP2 in triple zeta, with its normal cut-offs, but for a tight one on pairs and looser ones on triples. The bases are jun-cc-pV(n+d)Z for H, B to F and Al to Cl, cc-pwCVnZ for the d block, and aug-cc-pwCVnZ less its highest diffuse shell for the heavier p block, with core potentials from Cu on. The d block's outer cores and the heavier p block's d shells are correlated, and other cores are frozen. On 14 small reactions of ours, the local approximation was 0.014 eV (0.6% of their mean size) from canonical CCSD(T) on average, and at most 0.04 eV (3%), and bound every complex a little too weakly.", "charges_and_bond_orders": "Charges, Wiberg's bond orders (both in intrinsic atomic orbitals) and frontier levels are ωB97M-V's in SMD. Atoms are numbered by their lines in that point's own structure, and angles are in degrees.", "free_energies": "A free energy adds to each method's energy the zero-point and thermal terms of a rigid rotor and harmonic oscillator, with Grimme's free-rotor entropy for soft modes, at 1 mol/L. Each state is the lowest arrangement that was found for it, with no symmetry number or entropy of conformers, so values are for one bond. Changes of conformer and of hydrogen bonds, the moves of protons away from an intermediate's centre or within the reactants' and products' complexes, and a metal's uptake of water are all taken to be fast.", "barriers_and_rates": "The barrier is the largest rise in free energy along the path, from the separate reactants, their complex, or any intermediate that is reached before that rise's top. B3LYP-D4, with estimated thermal terms, judges which minima off the path are so reached. But where such a minimum seemed deep enough to raise the barrier, and its way in lay within about 30 kJ/mol of that top, ωB97M-V at 25 °C settles it for all methods. Every method's barrier is along the path that is lowest by ωB97M-V, which needn't be its own lowest. Rates are Eyring's, with no tunnelling or recrossing. The continuum is that of pure water at 25 °C at every temperature, which is a rough stand-in for a hot or concentrated bath, and its own entropy is counted in the energy. Bringing molecules together costs a gas's entropy here, so a barrier from the separate reactants probably grows too fast with temperature, by roughly 15 kJ/mol in 100 K, and these rates give no reliable activation energy."}, "known_errors": "These calculations missed their check against measurements, in every method. On 31 measured rates of molecules in water, ωB97M-V's barriers are 13 kJ/mol (17%) off on average, which is over a hundredfold in rate. It orders 49 of 53 clearly different pairs of molecules' rates rightly, but its differences are about as far off as the measured ones are large. Against 19 etch rates of Si, Ge and their compounds, each taken as one site's barrier, it's 27 kJ/mol (30%) off, and orders only 16 of 21 clear pairs rightly, so it doesn't predict selectivities. Its 22 activation energies are 30 kJ/mol (51%) too low on average. No molecule tested an oxidation, fluoride's attack on Si, or any bond of Si or Ge but Si–O, and nothing tested HfO₂, ZrO₂, a low-k film or any III–V compound but AlN. For metals, ωB97M-V's barriers are 15 kJ/mol (29%) too low on average for eight exchanges on dissolved Al and Ga. Against nine etch rates of metals' oxides they are 44 (54%) too low, and order only 8 of 14 clear pairs rightly. In our own tests, three new searches in place of the one, with an earlier and less thorough way of following them up, moved 102 barriers by 4 kJ/mol (6%) on average, 13 of them by over 10, and by at most 26. Converging and vibrating the structures again in a triple-zeta basis on every atom moved 21 smaller cases' barriers by 1.2 kJ/mol (1.4%) on average, and by at most 4. The forces leave out the grid's response. Adding it, on a finer grid, moved 34 structures' free energies by 0.3 kJ/mol on average (0.4% of a typical barrier), and by at most 3.", "separate_reactants": {"about": "The zero of every level is the cluster alone at 1 mol/L, and the etchant together with its waters at 1 mol/L, each in the continuum. Its metal has taken up no more water there, so the other levels include any that it then binds.", "cluster": {"centre": "Ta6", "centre's_charge": 2.02, "centre's_neighbours": [{"atoms": "Ta6–O5", "group": "O(Ta), which leaves", "length_ang": 1.925, "bond_order": 0.86, "charge": -0.82, "hydrogen_bonds_accepted": 0}, {"atoms": "Ta6–O7", "group": "O", "length_ang": 1.758, "bond_order": 1.72, "charge": -0.82, "hydrogen_bonds_accepted": 0, "angle_from_the_leaving_atom": 108}, {"atoms": "Ta6–O8", "group": "OH", "length_ang": 1.923, "bond_order": 0.92, "charge": -0.82, "hydrogen_bonds_accepted": 0, "angle_from_the_leaving_atom": 110}, {"atoms": "Ta6–O9", "group": "OH", "length_ang": 1.923, "bond_order": 0.91, "charge": -0.82, "hydrogen_bonds_accepted": 0, "angle_from_the_leaving_atom": 110}], "highest_filled_eV": -11.182, "lowest_empty_eV": 0.544}, "etchant_with_its_waters": {"molecules": "HF₂⁻ + 6 H₂O", "highest_filled_eV": -11.17}}, "mechanism": "binding first: the metal takes a new group, beside its waters or in place of one, and the bond breaks afterwards", "lowest_path_found": [{"point": "the reactants' complex", "molecules": "Ta₂H₁₃O₁₁⁺ + 2 F⁻ + 2 H₂O", "free_energy_at_25_C_kJ_per_mol": {"ωB97M-V": -113.1, "PBE0-D3(BJ)": -90.1, "r²SCAN-D4": -113.7, "LC-ωPBE-D3(BJ)": -121.1, "ωB97M-V in C-PCM": -168.5}, "energy_without_thermal_terms_by_ωB97M-V_kJ_per_mol": -189.3, "centre": "Ta6", "centre's_charge": 1.99, "centre's_neighbours": [{"atoms": "Ta6–O5", "group": "O(Ta), which leaves", "length_ang": 1.913, "bond_order": 0.91, "charge": -0.8, "hydrogen_bonds_accepted": 0}, {"atoms": "Ta6–O7", "group": "OH₂", "length_ang": 2.229, "bond_order": 0.36, "charge": -0.75, "hydrogen_bonds_accepted": 0, "angle_from_the_leaving_atom": 80}, {"atoms": "Ta6–O8", "group": "OH₂", "length_ang": 2.208, "bond_order": 0.37, "charge": -0.75, "hydrogen_bonds_accepted": 0, "angle_from_the_leaving_atom": 88}, {"atoms": "Ta6–O9", "group": "OH", "length_ang": 1.911, "bond_order": 0.98, "charge": -0.8, "hydrogen_bonds_accepted": 0, "angle_from_the_leaving_atom": 95}, {"atoms": "Ta6–O12", "group": "OH", "length_ang": 1.946, "bond_order": 0.88, "charge": -0.81, "hydrogen_bonds_accepted": 0, "angle_from_the_leaving_atom": 93}, {"atoms": "Ta6–O16", "group": "OH", "length_ang": 1.94, "bond_order": 0.9, "charge": -0.81, "hydrogen_bonds_accepted": 0, "angle_from_the_leaving_atom": 163}]}, {"point": "saddle 1", "what": "Between the two ends of its descents, Ta6–F10 forms.", "unstable_mode_per_cm": "102i", "that_mode_mostly_changes": ["Ta6–F10"], "free_energy_at_25_C_kJ_per_mol": {"ωB97M-V": -70.8, "PBE0-D3(BJ)": -55.5, "r²SCAN-D4": -73.5, "LC-ωPBE-D3(BJ)": -75.7, "ωB97M-V in C-PCM": -119.0}, "energy_without_thermal_terms_by_ωB97M-V_kJ_per_mol": -147.9, "centre": "Ta6", "centre's_charge": 1.93, "centre's_neighbours": [{"atoms": "Ta6–O5", "group": "O(Ta), which leaves", "length_ang": 1.957, "bond_order": 0.75, "charge": -0.81, "hydrogen_bonds_accepted": 0}, {"atoms": "Ta6–O7", "group": "O", "length_ang": 1.774, "bond_order": 1.64, "charge": -0.8, "hydrogen_bonds_accepted": 1, "angle_from_the_leaving_atom": 104}, {"atoms": "Ta6–O9", "group": "OH", "length_ang": 1.942, "bond_order": 0.9, "charge": -0.84, "hydrogen_bonds_accepted": 0, "angle_from_the_leaving_atom": 151}, {"atoms": "Ta6–F10", "group": "F", "length_ang": 3.025, "bond_order": 0.05, "charge": -0.67, "hydrogen_bonds_accepted": 3, "angle_from_the_leaving_atom": 76}, {"atoms": "Ta6–O14", "group": "OH₂", "length_ang": 2.172, "bond_order": 0.41, "charge": -0.74, "hydrogen_bonds_accepted": 0, "angle_from_the_leaving_atom": 82}, {"atoms": "Ta6–O15", "group": "OH", "length_ang": 2.004, "bond_order": 0.71, "charge": -0.84, "hydrogen_bonds_accepted": 1, "angle_from_the_leaving_atom": 83}]}, {"point": "intermediate 1", "what": "an intermediate with the bond whole, and a new group other than water on the metal", "molecules": "Ta₂H₁₁O₁₀F + F⁻ + 3 H₂O", "free_energy_at_25_C_kJ_per_mol": {"ωB97M-V": -133.7, "PBE0-D3(BJ)": -106.1, "r²SCAN-D4": -130.2, "LC-ωPBE-D3(BJ)": -137.7, "ωB97M-V in C-PCM": -191.2}, "energy_without_thermal_terms_by_ωB97M-V_kJ_per_mol": -208.3, "centre": "Ta6", "centre's_charge": 2.01, "centre's_neighbours": [{"atoms": "Ta6–O5", "group": "O(Ta), which leaves", "length_ang": 1.932, "bond_order": 0.85, "charge": -0.81, "hydrogen_bonds_accepted": 0}, {"atoms": "Ta6–O7", "group": "OH₂", "length_ang": 2.269, "bond_order": 0.32, "charge": -0.74, "hydrogen_bonds_accepted": 0, "angle_from_the_leaving_atom": 80}, {"atoms": "Ta6–O9", "group": "OH", "length_ang": 1.956, "bond_order": 0.86, "charge": -0.83, "hydrogen_bonds_accepted": 0, "angle_from_the_leaving_atom": 162}, {"atoms": "Ta6–F11", "group": "F", "length_ang": 2.028, "bond_order": 0.52, "charge": -0.59, "hydrogen_bonds_accepted": 1, "angle_from_the_leaving_atom": 86}, {"atoms": "Ta6–O12", "group": "OH", "length_ang": 1.918, "bond_order": 0.96, "charge": -0.81, "hydrogen_bonds_accepted": 0, "angle_from_the_leaving_atom": 94}, {"atoms": "Ta6–O16", "group": "OH", "length_ang": 1.944, "bond_order": 0.86, "charge": -0.83, "hydrogen_bonds_accepted": 1, "angle_from_the_leaving_atom": 95}]}, {"point": "saddle 2", "what": "Between the two ends of its descents, Ta6–F10 forms, H22 moves from F10 to O7 and H29 moves from O7 to O12.", "unstable_mode_per_cm": "68i", "that_mode_mostly_changes": ["Ta6–F10"], "free_energy_at_25_C_kJ_per_mol": {"ωB97M-V": -94.3, "PBE0-D3(BJ)": -75.5, "r²SCAN-D4": -93.8, "LC-ωPBE-D3(BJ)": -98.5, "ωB97M-V in C-PCM": -144.8}, "energy_without_thermal_terms_by_ωB97M-V_kJ_per_mol": -166.3, "centre": "Ta6", "centre's_charge": 1.96, "centre's_neighbours": [{"atoms": "Ta6–O5", "group": "O(Ta), which leaves", "length_ang": 1.93, "bond_order": 0.85, "charge": -0.83, "hydrogen_bonds_accepted": 0}, {"atoms": "Ta6–O8", "group": "OH", "length_ang": 2.042, "bond_order": 0.62, "charge": -0.83, "hydrogen_bonds_accepted": 2, "angle_from_the_leaving_atom": 87}, {"atoms": "Ta6–O9", "group": "O", "length_ang": 1.781, "bond_order": 1.59, "charge": -0.82, "hydrogen_bonds_accepted": 1, "angle_from_the_leaving_atom": 107}, {"atoms": "Ta6–F10", "group": "FH", "length_ang": 3.203, "bond_order": 0.04, "charge": -0.6, "hydrogen_bonds_accepted": 0, "angle_from_the_leaving_atom": 72}, {"atoms": "Ta6–F11", "group": "F", "length_ang": 2.008, "bond_order": 0.54, "charge": -0.58, "hydrogen_bonds_accepted": 1, "angle_from_the_leaving_atom": 87}, {"atoms": "Ta6–O15", "group": "OH", "length_ang": 1.976, "bond_order": 0.79, "charge": -0.87, "hydrogen_bonds_accepted": 0, "angle_from_the_leaving_atom": 148}], "other_changing_bonds": [{"atoms": "O7–H22", "length_ang": 1.385, "bond_order": 0.28}, {"atoms": "F10–H22", "length_ang": 1.028, "bond_order": 0.53}]}, {"point": "intermediate 2", "what": "an intermediate with the bond whole, and a new group other than water on the metal", "molecules": "Ta₂H₉O₉F₂⁻ + 4 H₂O", "free_energy_at_25_C_kJ_per_mol": {"ωB97M-V": -172.0, "PBE0-D3(BJ)": -138.8, "r²SCAN-D4": -163.4, "LC-ωPBE-D3(BJ)": -173.4, "ωB97M-V in C-PCM": -236.9}, "energy_without_thermal_terms_by_ωB97M-V_kJ_per_mol": -244.5, "centre": "Ta6", "centre's_charge": 2.03, "centre's_neighbours": [{"atoms": "Ta6–O5", "group": "O(Ta), which leaves", "length_ang": 1.86, "bond_order": 1.13, "charge": -0.79, "hydrogen_bonds_accepted": 0}, {"atoms": "Ta6–O8", "group": "OH", "length_ang": 2.0, "bond_order": 0.73, "charge": -0.83, "hydrogen_bonds_accepted": 1, "angle_from_the_leaving_atom": 95}, {"atoms": "Ta6–O9", "group": "OH", "length_ang": 1.989, "bond_order": 0.75, "charge": -0.83, "hydrogen_bonds_accepted": 1, "angle_from_the_leaving_atom": 92}, {"atoms": "Ta6–F10", "group": "F", "length_ang": 2.005, "bond_order": 0.56, "charge": -0.62, "hydrogen_bonds_accepted": 0, "angle_from_the_leaving_atom": 178}, {"atoms": "Ta6–F11", "group": "F", "length_ang": 2.008, "bond_order": 0.55, "charge": -0.6, "hydrogen_bonds_accepted": 1, "angle_from_the_leaving_atom": 91}, {"atoms": "Ta6–O15", "group": "OH", "length_ang": 2.032, "bond_order": 0.65, "charge": -0.83, "hydrogen_bonds_accepted": 2, "angle_from_the_leaving_atom": 94}]}, {"point": "saddle 3", "what": "Between the two ends of its descents, H28 moves from O16 to O5.", "unstable_mode_per_cm": "794i", "that_mode_mostly_changes": ["O5–H28", "O16–H28"], "free_energy_at_25_C_kJ_per_mol": {"ωB97M-V": -129.1, "PBE0-D3(BJ)": -102.2, "r²SCAN-D4": -130.6, "LC-ωPBE-D3(BJ)": -133.1, "ωB97M-V in C-PCM": -178.2}, "energy_without_thermal_terms_by_ωB97M-V_kJ_per_mol": -203.2, "centre": "Ta6", "centre's_charge": 2.05, "centre's_neighbours": [{"atoms": "Ta6–O5", "group": "O(Ta), which leaves", "length_ang": 2.037, "bond_order": 0.62, "charge": -0.85, "hydrogen_bonds_accepted": 1}, {"atoms": "Ta6–O8", "group": "OH", "length_ang": 1.921, "bond_order": 0.95, "charge": -0.83, "hydrogen_bonds_accepted": 0, "angle_from_the_leaving_atom": 88}, {"atoms": "Ta6–O9", "group": "OH", "length_ang": 1.965, "bond_order": 0.82, "charge": -0.82, "hydrogen_bonds_accepted": 1, "angle_from_the_leaving_atom": 94}, {"atoms": "Ta6–F10", "group": "F", "length_ang": 2.021, "bond_order": 0.52, "charge": -0.59, "hydrogen_bonds_accepted": 1, "angle_from_the_leaving_atom": 85}, {"atoms": "Ta6–F11", "group": "F", "length_ang": 1.991, "bond_order": 0.58, "charge": -0.61, "hydrogen_bonds_accepted": 0, "angle_from_the_leaving_atom": 85}, {"atoms": "Ta6–O15", "group": "OH", "length_ang": 1.957, "bond_order": 0.86, "charge": -0.83, "hydrogen_bonds_accepted": 0, "angle_from_the_leaving_atom": 171}], "other_changing_bonds": [{"atoms": "O5–H28", "length_ang": 1.246, "bond_order": 0.38}, {"atoms": "O16–H28", "length_ang": 1.184, "bond_order": 0.45}]}, {"point": "intermediate 3", "what": "an intermediate with the bond whole, and a new group other than water on the metal", "molecules": "Ta₂H₉O₉F₂⁻ + 4 H₂O", "free_energy_at_25_C_kJ_per_mol": {"ωB97M-V": -135.1, "PBE0-D3(BJ)": -103.3, "r²SCAN-D4": -128.1, "LC-ωPBE-D3(BJ)": -134.5, "ωB97M-V in C-PCM": -186.3}, "energy_without_thermal_terms_by_ωB97M-V_kJ_per_mol": -216.1, "centre": "Ta6", "centre's_charge": 1.97, "centre's_neighbours": [{"atoms": "Ta6–O5", "group": "OH(Ta), which leaves", "length_ang": 2.139, "bond_order": 0.46, "charge": -0.82, "hydrogen_bonds_accepted": 0}, {"atoms": "Ta6–O8", "group": "OH", "length_ang": 1.971, "bond_order": 0.82, "charge": -0.85, "hydrogen_bonds_accepted": 0, "angle_from_the_leaving_atom": 169}, {"atoms": "Ta6–O9", "group": "O", "length_ang": 1.801, "bond_order": 1.51, "charge": -0.83, "hydrogen_bonds_accepted": 1, "angle_from_the_leaving_atom": 91}, {"atoms": "Ta6–F10", "group": "F", "length_ang": 2.102, "bond_order": 0.4, "charge": -0.65, "hydrogen_bonds_accepted": 1, "angle_from_the_leaving_atom": 83}, {"atoms": "Ta6–F11", "group": "F", "length_ang": 2.021, "bond_order": 0.52, "charge": -0.59, "hydrogen_bonds_accepted": 1, "angle_from_the_leaving_atom": 84}, {"atoms": "Ta6–O15", "group": "OH", "length_ang": 1.998, "bond_order": 0.73, "charge": -0.84, "hydrogen_bonds_accepted": 1, "angle_from_the_leaving_atom": 90}]}, {"point": "held point 1", "what": "No lower saddle was found for this part, in which Ta6–O5 breaks. In its place this is the structure relaxed with O5–Ta6 held apart, from which DFT falls to the bonded side when it's let go.", "force_left_on_that_bond_eV_per_ang": 0.1, "free_energy_at_25_C_kJ_per_mol": {"ωB97M-V": -104.2, "PBE0-D3(BJ)": -82.1, "r²SCAN-D4": -101.0, "LC-ωPBE-D3(BJ)": -107.3, "ωB97M-V in C-PCM": -146.5}, "energy_without_thermal_terms_by_ωB97M-V_kJ_per_mol": -178.5, "centre": "Ta6", "centre's_charge": 2.0, "centre's_neighbours": [{"atoms": "Ta6–O5", "group": "OH(Ta), which leaves", "length_ang": 3.737, "bond_order": 0, "charge": -0.78, "hydrogen_bonds_accepted": 0}, {"atoms": "Ta6–O8", "group": "O", "length_ang": 1.766, "bond_order": 1.69, "charge": -0.83, "hydrogen_bonds_accepted": 0, "angle_from_the_leaving_atom": 177}, {"atoms": "Ta6–O9", "group": "OH", "length_ang": 1.929, "bond_order": 0.92, "charge": -0.84, "hydrogen_bonds_accepted": 0, "angle_from_the_leaving_atom": 77}, {"atoms": "Ta6–F10", "group": "F", "length_ang": 2.001, "bond_order": 0.55, "charge": -0.59, "hydrogen_bonds_accepted": 1, "angle_from_the_leaving_atom": 77}, {"atoms": "Ta6–F11", "group": "F", "length_ang": 1.984, "bond_order": 0.58, "charge": -0.58, "hydrogen_bonds_accepted": 1, "angle_from_the_leaving_atom": 76}, {"atoms": "Ta6–O15", "group": "OH", "length_ang": 2.01, "bond_order": 0.67, "charge": -0.85, "hydrogen_bonds_accepted": 1, "angle_from_the_leaving_atom": 69}]}, {"point": "the products' complex", "molecules": "TaH₇O₆ + TaH₄O₄F₂⁻ + 3 H₂O", "free_energy_at_25_C_kJ_per_mol": {"ωB97M-V": -138.4, "PBE0-D3(BJ)": -105.8, "r²SCAN-D4": -133.1, "LC-ωPBE-D3(BJ)": -142.2, "ωB97M-V in C-PCM": -198.9}, "energy_without_thermal_terms_by_ωB97M-V_kJ_per_mol": -209.9, "centre": "Ta6", "centre's_charge": 2.06, "centre's_neighbours": [{"atoms": "Ta6–O5", "group": "OH(Ta), which leaves", "length_ang": 3.862, "bond_order": 0, "charge": -0.81, "hydrogen_bonds_accepted": 0}, {"atoms": "Ta6–O7", "group": "OH", "length_ang": 1.989, "bond_order": 0.75, "charge": -0.82, "hydrogen_bonds_accepted": 1}, {"atoms": "Ta6–O8", "group": "OH", "length_ang": 1.964, "bond_order": 0.84, "charge": -0.84, "hydrogen_bonds_accepted": 0}, {"atoms": "Ta6–O9", "group": "OH", "length_ang": 1.916, "bond_order": 0.95, "charge": -0.8, "hydrogen_bonds_accepted": 1}, {"atoms": "Ta6–F10", "group": "F", "length_ang": 1.978, "bond_order": 0.61, "charge": -0.59, "hydrogen_bonds_accepted": 0}, {"atoms": "Ta6–F11", "group": "F", "length_ang": 1.986, "bond_order": 0.59, "charge": -0.6, "hydrogen_bonds_accepted": 0}, {"atoms": "Ta6–O15", "group": "OH", "length_ang": 2.042, "bond_order": 0.63, "charge": -0.83, "hydrogen_bonds_accepted": 2}]}], "barrier": {"at_25_C_kJ_per_mol": {"ωB97M-V": 67.8, "PBE0-D3(BJ)": 56.6, "r²SCAN-D4": 62.3, "LC-ωPBE-D3(BJ)": 66.1, "ωB97M-V in C-PCM": 90.4}, "range_over_the_methods_kJ_per_mol": 33.8, "that_range_as_percent_of_ωB97M-V's_barrier": 50, "by_ωB97M-V_it_runs": "from intermediate 2 to held point 1", "its_parts_by_ωB97M-V_kJ_per_mol": {"energy_in_a_vacuum": 89.3, "the_continuum": -23.4, "zero_point_energy": 0.5, "thermal_enthalpy": -2.4, "minus_T_times_entropy": 3.7}, "the_same_rise_by_the_structures'_B3LYP-D4_kJ_per_mol": 60.5}, "rates": [{"celsius": 25, "barrier_by_ωB97M-V_kJ_per_mol": 67.8, "log10_of_the_rate_per_second_with_1_mol_per_L_of_etchant": {"ωB97M-V": 0.9, "PBE0-D3(BJ)": 2.9, "r²SCAN-D4": 1.9, "LC-ωPBE-D3(BJ)": 1.2, "ωB97M-V in C-PCM": -3.0}}, {"celsius": 80, "barrier_by_ωB97M-V_kJ_per_mol": 68.8, "log10_of_the_rate_per_second_with_1_mol_per_L_of_etchant": {"ωB97M-V": 2.7, "PBE0-D3(BJ)": 4.3, "r²SCAN-D4": 3.5, "LC-ωPBE-D3(BJ)": 2.9, "ωB97M-V in C-PCM": -0.6}}], "net_reaction": {"about": "That bond's reaction with the neutral reagent, between separate molecules in the continuum with no explicit water, each at 1 mol/L but for water, which is pure. Against eight measured equilibria, ωB97M-V's net reactions are 28 kJ/mol (109%) too favourable for the four in which HF replaces a borate's OH, and 6 (47%) off on average for the rest. Against the NBS tables (Wagman et al., J. Phys. Chem. Ref. Data 11, Suppl. 2, 1982), ωB97M-V in SMD hydrates a lone HF 14 kJ/mol (43%) too weakly, and a water 4 kJ/mol (16%) too strongly, which by itself makes the side with HF too high.", "smiles": "F + [O]=[Ta]([OH])([OH])[O][Ta](=[O])([OH])[OH] >> [O]=[Ta]([OH])([OH])[F] + [O]=[Ta]([OH])([OH])[OH]", "free_energy_at_25_C_kJ_per_mol": {"ωB97M-V": -27.2, "PBE0-D3(BJ)": -24.6, "r²SCAN-D4": -29.8, "LC-ωPBE-D3(BJ)": -27.6, "CCSD(T)": -17.4, "ωB97M-V in C-PCM": -20.1}, "energy_without_thermal_terms_by_ωB97M-V_kJ_per_mol": -15.5}, "other_saddles_or_held_points": {"about": "These are the structures' own B3LYP-D4 energies, with no thermal terms, above the reactants' complex. None is on the paths above.", "list": [{"between": ["intermediate 3", "intermediate 1"], "is_a_saddle": true, "energy_kJ_per_mol": 31.6, "changing_bonds_ang": ["Ta–F 3.11", "O–H 1.43", "F–H 1.01"]}, {"between": ["intermediate 3", "an intermediate with the bond whole, and a new group other than water on the metal"], "is_a_saddle": true, "energy_kJ_per_mol": 38.6, "changing_bonds_ang": ["O–H 1.29", "O–H 1.77", "O–H 1.16"]}, {"between": ["the products' complex", "an intermediate with the bond whole, and a new group other than water on the metal"], "is_a_saddle": true, "energy_kJ_per_mol": 41.3, "changing_bonds_ang": ["O–Ta 3.05"]}]}, "starts_in_the_search": 8811, "doubts": ["Some of these results are doubtful; see the notes after them."], "series": ["MO(OH)₂–OMO(OH)₂, in which what changes is the element M", "TaO(OH)₂–OTaO(OH)₂ with each etchant"], "structures_ang": {"the separate cluster": ["O -0.142 1.440 -2.378", "Ta -0.532 1.682 -0.681", "O -2.404 2.093 -0.513", "O 0.510 3.146 0.005", "O -0.118 0.062 0.274", "Ta 0.558 -1.716 0.570", "O 1.246 -2.305 -0.937", "O -0.866 -2.887 1.118", "O 1.922 -1.690 1.924", "H -3.028 2.115 -1.255", "H 1.171 3.635 -0.509", "H -1.169 -3.655 0.610", "H 2.852 -1.922 1.772"], "the reactants' complex": ["O -0.192 0.846 3.008", "Ta 0.240 1.645 1.267", "O -1.804 -1.670 2.422", "O -1.105 3.049 1.369", "O -0.973 0.528 0.220", "Ta -1.802 -0.437 -1.210", "O -0.104 0.484 -2.322", "O -0.261 -1.995 -0.943", "O -2.880 -1.520 -0.062", "F 1.588 -1.385 -2.593", "F 0.533 -2.334 1.430", "O -3.030 1.013 -1.631", "O 3.233 -0.388 -0.856", "O 1.630 -0.064 1.244", "O 1.059 2.044 -0.532", "O -2.130 -1.296 -2.918", "O 1.656 2.780 2.025", "H 0.532 -1.885 -1.549", "H -1.992 2.924 1.000", "H 0.075 -2.161 -0.002", "H -2.595 -1.614 0.892", "H -1.602 -0.751 2.679", "H 0.384 1.125 -1.719", "H -3.160 1.743 -1.006", "H 2.652 -0.803 -1.556", "H 3.921 -1.045 -0.670", "H 2.243 -0.154 0.456", "H 1.212 -0.977 1.378", "H -0.922 -1.998 2.099", "H 1.980 2.323 -0.631", "H 0.593 -0.200 -2.576", "H -1.671 -1.385 -3.764", "H 2.308 3.301 1.536", "H 0.383 0.254 3.514"], "saddle 1": ["O 0.789 -3.051 0.689", "Ta 1.223 -1.234 1.082", "O 2.141 -1.636 2.752", "O -0.624 -1.069 2.422", "O -0.011 -0.379 -0.083", "Ta -1.453 0.741 -0.788", "O -2.097 -0.181 -2.161", "O -1.617 4.314 1.010", "O -2.413 2.428 -0.854", "F 0.375 2.694 0.623", "F 2.055 0.173 -2.317", "O 2.690 -0.981 -0.109", "O 1.475 0.844 1.848", "O 0.216 1.758 -1.736", "O -2.428 0.118 0.849", "O 0.202 -1.509 -3.273", "O -0.012 -3.746 -1.756", "H 2.143 -1.203 3.616", "H -2.001 4.170 1.888", "H -0.623 -1.063 -2.987", "H -2.273 3.161 -0.208", "H -0.929 -1.868 2.878", "H 2.504 -0.533 -0.995", "H 0.481 -3.345 -0.218", "H 1.545 1.022 2.797", "H 1.010 1.632 1.392", "H 0.994 1.128 -1.983", "H -0.803 3.744 0.982", "H -3.268 0.528 1.100", "H -1.406 -0.678 1.934", "H 0.923 -0.917 -2.941", "H 0.529 2.315 -0.972", "H 0.549 -4.433 -2.145", "H 0.113 -2.945 -2.335"], "intermediate 1": ["O 2.864 -0.299 -1.197", "Ta 1.900 0.822 0.107", "O -0.138 3.257 -2.374", "O 0.897 1.429 1.760", "O 0.125 0.345 -0.505", "Ta -1.746 -0.139 -0.551", "O -1.667 0.934 1.446", "O 0.837 -2.097 -2.473", "O -3.676 -0.156 -0.237", "F 0.680 -3.037 -0.005", "F -2.057 1.732 -1.267", "O -1.637 -0.943 -2.289", "O -2.273 -1.222 3.022", "O 1.863 -1.183 1.180", "O 3.542 1.191 1.137", "O -1.517 -1.790 0.451", "O 1.959 2.436 -0.916", "H 0.771 -2.532 -1.582", "H 1.343 1.598 2.601", "H 1.475 -1.378 -2.303", "H -4.276 0.561 0.011", "H -0.056 2.992 -3.303", "H -0.713 1.165 1.670", "H -0.761 -1.367 -2.507", "H -2.039 -1.625 2.151", "H -3.212 -1.424 3.150", "H 1.457 -1.136 2.059", "H 1.404 -1.959 0.696", "H -0.867 2.702 -2.014", "H 3.618 1.476 2.058", "H -1.975 0.330 2.166", "H -0.685 -2.335 0.307", "H 1.205 2.751 -1.488", "H 3.356 -1.099 -0.962"], "saddle 2": ["O 3.488 -0.883 -1.260", "Ta 1.815 -0.014 -0.614", "O 2.838 0.739 0.880", "O 1.985 1.525 -1.746", "O 0.044 0.530 0.000", "Ta -1.575 0.967 0.955", "O -1.754 -1.008 -2.170", "O -2.209 -0.919 0.496", "O -1.205 0.818 2.690", "F -2.158 1.369 -2.170", "F -1.110 2.892 0.626", "O 0.868 -1.296 -1.840", "O 1.574 -1.678 0.878", "O 0.338 3.656 -1.541", "O -3.465 1.539 0.870", "O -0.639 -3.121 0.525", "O 0.982 -0.719 3.315", "H 3.179 0.265 1.651", "H 1.386 2.317 -1.699", "H -3.118 -1.127 0.759", "H -3.932 1.658 0.030", "H -1.969 0.360 -2.226", "H 1.271 -2.115 -2.159", "H -2.028 -1.139 -1.226", "H 0.794 -2.278 0.701", "H 1.417 -1.336 1.804", "H 0.832 4.459 -1.319", "H -0.829 -3.640 1.320", "H -0.764 -1.146 -2.131", "H -0.191 3.449 -0.739", "H -1.264 -2.349 0.560", "H 3.515 -1.518 -1.989", "H 0.208 -0.129 3.127", "H 1.676 -0.127 3.642"], "intermediate 2": ["O -2.618 -0.333 -0.927", "Ta -1.752 -1.018 0.697", "O -0.395 -1.749 1.938", "O -2.929 -2.553 0.875", "O -0.306 0.340 0.285", "Ta 1.351 1.184 0.342", "O 0.300 -0.851 -2.881", "O 0.854 2.416 1.838", "O 0.827 2.474 -1.079", "F 3.167 2.030 0.432", "F 1.986 -0.110 1.740", "O -0.629 -2.283 -0.808", "O -2.652 0.094 1.967", "O 1.984 -2.712 -0.241", "O 2.202 -0.082 -0.999", "O -1.231 1.800 3.466", "O -1.216 1.462 -2.569", "H 0.495 -1.355 1.972", "H -2.939 -3.409 0.424", "H 1.507 2.993 2.260", "H 2.389 -3.261 -0.928", "H -0.272 -0.054 -2.933", "H -0.418 -1.785 -1.648", "H 1.050 -0.561 -2.309", "H 3.094 0.112 -1.323", "H -2.163 0.715 2.578", "H 0.269 -2.578 -0.499", "H -0.449 2.031 2.898", "H -0.507 1.947 -2.073", "H 2.162 -1.777 -0.519", "H -0.855 1.359 4.243", "H 1.440 3.124 -1.452", "H -1.553 2.077 -3.237", "H -2.196 0.314 -1.532"], "saddle 3": ["O 1.181 0.248 -1.999", "Ta -0.058 1.468 -0.889", "O -1.643 2.271 0.075", "O -0.109 2.726 -2.415", "O -0.321 -0.278 0.162", "Ta -0.713 -2.259 -0.112", "O 2.768 0.905 1.752", "O 0.141 -2.134 -1.828", "O 0.935 -2.846 0.783", "F -2.507 -1.641 -0.807", "F -1.567 -2.169 1.684", "O 1.151 2.324 0.105", "O -1.820 0.502 -2.217", "O -1.216 2.297 2.742", "O -1.378 -4.071 -0.432", "O 0.326 0.166 2.460", "O 2.944 -1.067 -0.201", "H -2.536 1.979 -0.162", "H -0.566 2.496 -3.237", "H 0.592 -1.267 -2.054", "H 2.324 -1.736 0.159", "H 2.302 1.557 1.170", "H -0.190 0.999 2.685", "H 2.948 0.162 1.125", "H -2.544 1.102 -2.454", "H -2.235 -0.271 -1.769", "H -0.751 3.119 2.959", "H -0.009 -0.074 1.350", "H -2.235 -4.329 -0.800", "H -1.420 2.361 1.769", "H 1.289 0.438 2.350", "H 1.535 0.608 -2.825", "H 2.403 -0.587 -0.870", "H 0.979 -2.999 1.739"], "intermediate 3": ["O 2.684 0.955 0.269", "Ta 1.603 -0.384 1.161", "O 0.228 -1.233 2.286", "O 2.919 -0.573 2.593", "O 0.068 -0.001 -0.317", "Ta -1.792 1.048 -0.444", "O 0.669 1.395 2.106", "O -3.377 2.127 -0.896", "O -1.804 1.310 1.338", "F -1.568 0.643 -2.494", "F -0.629 2.635 -0.903", "O 2.065 -1.920 0.159", "O 0.206 -1.229 -2.913", "O 0.327 -3.393 -1.163", "O -2.768 -0.696 -0.422", "O 1.469 3.442 0.532", "O -1.523 -2.824 0.788", "H -0.331 -0.802 2.948", "H 3.771 -0.115 2.541", "H 0.928 -0.944 -3.492", "H -2.030 -2.088 0.365", "H -0.331 1.397 1.954", "H 0.690 3.321 -0.058", "H 0.982 2.252 1.722", "H 1.463 -2.539 -0.359", "H -0.490 -0.531 -2.970", "H -0.406 -3.251 -0.511", "H 0.181 -2.718 -1.861", "H -3.045 -1.043 -1.283", "H -3.646 2.232 -1.821", "H 1.564 4.394 0.684", "H 2.519 1.919 0.246", "H -0.895 -2.347 1.376", "H 0.301 -0.440 -1.162"], "held point 1": ["O 0.246 1.385 -3.187", "Ta -0.346 0.227 -1.721", "O -0.880 -1.231 -2.839", "O 0.442 1.990 -0.496", "O -0.888 -0.467 -0.043", "Ta 1.719 -0.021 2.596", "O -2.077 1.275 -1.704", "O 2.945 0.289 3.829", "O 2.734 0.011 0.956", "F 0.037 -0.195 3.664", "F 1.515 -1.988 2.444", "O 1.542 -0.481 -1.425", "O -2.641 2.475 0.704", "O 1.450 -2.986 -0.251", "O 0.923 1.748 2.070", "O -2.256 0.161 2.150", "O -0.833 -3.638 -1.617", "H -0.913 -2.155 -2.464", "H 1.240 2.401 -0.860", "H -2.196 1.924 -2.413", "H 2.317 -0.137 0.066", "H -0.621 -4.393 -2.186", "H -1.530 0.195 2.803", "H 1.539 -2.109 -0.697", "H 2.186 -0.383 -2.142", "H -1.943 3.133 0.841", "H -2.433 2.069 -0.177", "H -1.382 -0.276 0.799", "H 0.604 1.886 0.493", "H 1.404 -2.763 0.697", "H -2.386 1.079 1.813", "H 0.289 2.349 -3.253", "H 0.214 2.119 2.616", "H -0.023 -3.492 -1.064"], "the products' complex": ["O -0.601 1.207 0.977", "Ta 1.456 1.227 1.208", "O 1.672 3.110 0.914", "O 1.039 1.293 3.135", "O 1.463 0.702 -0.639", "Ta -1.125 -2.037 -1.483", "O 0.570 -2.507 -0.554", "O -1.980 -3.716 -0.926", "O -1.662 -0.987 0.026", "F -2.749 -1.775 -2.581", "F -0.287 -2.850 -3.090", "O 1.225 -1.002 1.555", "O -1.351 2.209 -1.460", "O -1.138 -1.757 2.680", "O -0.441 -0.294 -2.297", "O 0.679 4.046 -1.432", "O 3.357 0.887 1.552", "H 1.373 3.515 0.054", "H 0.249 0.949 3.573", "H -2.812 -4.058 -1.285", "H -1.277 -0.118 0.362", "H 1.252 -3.045 -0.982", "H 0.460 -1.252 2.133", "H 1.081 -1.546 0.731", "H -1.183 1.960 -0.519", "H -1.092 1.381 -1.925", "H -1.180 -2.707 2.871", "H 0.790 0.318 -1.254", "H -0.125 -0.325 -3.212", "H 1.290 3.874 -2.165", "H -0.052 3.383 -1.545", "H -1.497 -1.663 1.770", "H 3.715 0.136 2.046", "H -1.122 1.441 1.758"]}, "notes_on_the_results": {"doubts": ["The highest point of the climb is held point 1, and no saddle, so the barrier is only a rough one."]}, "run_times": ["search by a learned potential (OrbMol-v2) plus a model of solvation (34 atoms): 663 s on 32 vCPUs (AMD EPYC).", "convergence of saddles, with the descents to their ends, by B3LYP-D4 in C-PCM water, in PySCF, 15 runs (34 atoms): 1,114 to 2,577 s each on 16 vCPUs (AMD EPYC, Intel Xeon).", "relaxation of the lowest candidates by B3LYP-D4 in C-PCM water, in PySCF, 12 runs (34 atoms): 367 to 2,075 s each on 16 vCPUs (AMD EPYC, Intel Xeon).", "search by a learned potential (OrbMol-v2) plus a model of solvation, 6 runs (13 to 34 atoms): 181 to 3,128 s each on 16 vCPUs (AMD EPYC, Intel Xeon).", "vibrations by B3LYP-D4 in C-PCM water, in PySCF, 12 runs (34 atoms): 1,439 to 3,270 s each on 32 vCPUs (AMD EPYC, Intel Xeon).", "def2-TZVPD single points in PySCF, in four functionals in SMD water, and in ωB97M-V also in C-PCM and a vacuum, 24 runs (34 atoms): 1,290 to 2,724 s each on 8 vCPUs (AMD EPYC, Intel Xeon).", "relaxed scan of a bond by B3LYP-D4 in C-PCM water, in PySCF (34 atoms): 1,365 s on 16 vCPUs (AMD EPYC).", "relaxation of the lowest candidates by B3LYP-D4 in C-PCM water, in PySCF (13 atoms): 449 s on 8 vCPUs (AMD EPYC).", "vibrations by B3LYP-D4 in C-PCM water, in PySCF, 3 runs (13 to 21 atoms): 232 to 367 s each on 16 vCPUs (AMD EPYC, Intel Xeon).", "relaxation of the lowest candidates by B3LYP-D4 in C-PCM water, in PySCF, 5 runs (2 to 21 atoms): 12 to 281 s each on 4 vCPUs (AMD EPYC).", "def2-TZVPD single points in PySCF, in four functionals in SMD water, and in ωB97M-V also in C-PCM and a vacuum, 6 runs (2 to 21 atoms): 11 to 374 s each on 4 vCPUs (AMD EPYC).", "search by a learned potential (OrbMol-v2) plus a model of solvation, 3 runs (2 to 8 atoms): 11 to 170 s each on 4 vCPUs (AMD EPYC).", "vibrations by B3LYP-D4 in C-PCM water, in PySCF, 3 runs (2 to 8 atoms): 7 to 147 s each on 4 vCPUs (AMD EPYC, Intel Xeon)."]}